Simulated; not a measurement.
{"formula": "Li3Sr3Ni4N4", "space_group": "Immm", "property": "surface energy and work function", "of": {"face": "(1 0 3)", "terminations": ["Li, with LiSr at 0.50 Å beneath it as cut", "LiSr, with Ni2N2 at 0.66 Å beneath it as cut"]}, "method": {"name": "r²SCAN on a slab", "program": "dft"}, "notes": ["The cut breaks 11.1 Sr–Ni (3.13 to 3.32 Å), 8.3 Li–Ni (2.65 to 2.66 Å), 5.6 Sr–N (2.63 to 2.79 Å) and 4.2 Li–N (2.00 to 2.01 Å) bonds per nm², for the two new faces together.", "The slab's two sides differ, so its energy and stress are their means, and any pair of numbers is in the order of the terminations.", "The slab is bare and stoichiometric. A learned potential (PET-OMat) chose its cut and starting positions, from which r²SCAN relaxed it, with its middle held."], "caution": "Some of these results are doubtful; see the notes after them.", "structure": {"cell": {"a": 4.014, "b": 6.988, "c": 16.68}, "sites": [["Li", "2a", 0, 0, 0], ["Li", "4j", 0.5, 0, 0.1159], ["Sr", "2c", 0.5, 0.5, 0], ["Sr", "4i", 0, 0, 0.2817], ["Ni", "8l", 0, 0.2502, 0.1196], ["N", "4i", 0, 0, 0.12], ["N", "4j", 0.5, 0, 0.3836]], "relaxed_in": "r²SCAN", "starting_structure": "a calculated one from the Materials Project", "slab": {"atoms": 112, "thickness_A": 13.0, "surface_cell": {"a": 10.86, "b": 13.98, "gamma": 71.2}}}, "values": {"mean_surface_energy_J_per_m2": null, "work_function_eV": null}, "ground_state": {"method": "r²SCAN", "program": "dft", "energy_above_hull_meV_per_atom": 0, "magnetic_order": "antiferromagnetic", "kind_of_order_is_decided_in_this_method": false}, "notes_on_the_results": {"notes": ["Those differ slightly, which adds to the error of any difference between the runs, and can by itself fail a check.", "The slab, or the cell that it's set against, may not have kept the crystal's state of spins and orbitals. So its figures are unreliable, and none is given as a value.", "The remaining notes are on the crystal's structure and ground state.", "The magnetic order is undecided, since the lowest states are too close to rank with confidence. DFT often gives a metal weak moments that the real one lacks, so this one's may not be real."], "on_the_method": {"known_error": "None applies, since it gives no value."}}, "run_times": {"this_property": ["The learned potential PET-OMat, first guess at the structure, which DFT may not use (28 atoms): 13 s on 4 vCPUs (AMD EPYC).", "The learned potential PET-OMat, screening and relaxations of candidate slabs, 5 runs: from 10 s (at most 96 atoms) to 7.2 min (at most 96 atoms, 8 faces) on 16 vCPUs (AMD EPYC), summing to 18 min.", "r²SCAN relaxation in a fixed cell, 2 runs (spin-polarised, cell with vacuum): 2.6 min (56 atoms, 25 k-points, 4 steps) and 39 min (84 atoms, 12 k-points, 5 steps) on 16 vCPUs (AMD EPYC).", "r²SCAN relaxation in a fixed cell (112 atoms, 12 k-points, spin-polarised, cell with vacuum, 7 steps): 37 min on 32 vCPUs (AMD EPYC).", "r²SCAN single point (56 atoms, 49 k-points, spin-polarised, cell with vacuum): 15 min on 16 vCPUs (AMD EPYC).", "r²SCAN single point, 7 runs (spin-polarised): from 2.6 min (28 atoms, 392 k-points) to 38 min (84 atoms, 24 k-points, cell with vacuum) on 16 vCPUs, summing to 1.7 h.", "r²SCAN relaxation in a fixed cell, with its SCF unconverged (84 atoms, 12 k-points, spin-polarised, cell with vacuum): 42 min on 16 vCPUs (AMD EPYC).", "r²SCAN relaxation in a fixed cell, 2 runs (12 k-points, spin-polarised, cell with vacuum): 2.1 h (112 atoms, 7 steps) and 3.9 h (84 atoms, 6 steps) on 32 vCPUs.", "Together these used 269 vCPU-hours.", "These runs were for 5 cuts of its faces together."]}}